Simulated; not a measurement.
{"formula": "Y4MgV3O12", "space_group": "P-1", "property": "band gap and magnetic moments under pressure", "method": {"name": "r²SCAN+U (U = 1 eV on V), from cells of slightly less and more volume with the shape and atoms relaxed, at 0 K", "program": "dft", "known_error": "In our tests of r²SCAN on nine mostly stiff crystals without moments, the gap's dE/d ln V was on average 1.0 eV from the measured one and its dE/dP 7 meV per GPa, though a soft crystal's error per GPa can be many times that, and those tests say nothing of a magnet's slopes."}, "notes": ["The remaining notes are on the crystal's structure and ground state.", "In our tests on oxides, the gap in r²SCAN with a U missed measured ones by 0.5 eV on average, and was about as often too wide as too narrow.", "r²SCAN+U can choose the wrong magnetic order, or give one to a crystal that really has none."], "values": {"gap_slope_with_pressure_meV_per_GPa": -15.8, "gap_slope_with_log_volume_eV": 2.92, "least_direct_gap_slope_with_log_volume_eV": 3.13, "log_moment_slope_with_log_volume": 0.3, "hydrostatic_bulk_modulus_GPa": 185}, "structure": {"cell": {"a": 5.261, "b": 5.584, "c": 7.62, "alpha": 90.12, "beta": 89.83, "gamma": 91.22}, "sites": [["Y", "2i", 0.0254, 0.5736, 0.7508], ["Y", "2i", 0.4916, 0.0635, 0.7498], ["Mg", "1a", 0, 0, 0], ["V", "1b", 0, 0, 0.5], ["V", "1e", 0.5, 0.5, 0], ["V", "1h", 0.5, 0.5, 0.5], ["O", "2i", 0.1065, 0.0422, 0.2535], ["O", "2i", 0.1916, 0.3038, 0.558], ["O", "2i", 0.2088, 0.3161, 0.9464], ["O", "2i", 0.3145, 0.7988, 0.556], ["O", "2i", 0.3158, 0.7968, 0.943], ["O", "2i", 0.3841, 0.5414, 0.2451]], "relaxed_in": "r²SCAN+U (U = 1 eV on V)", "starting_structure": "a guess, made by putting other elements into another crystal's structure, and relaxing or resizing it with learned potentials"}, "ground_state": {"method": "r²SCAN+U", "program": "dft", "energy_above_hull_meV_per_atom": 1, "band_gap_eV": 0.71, "magnetic_order": "antiferromagnetic"}, "notes_on_the_results": {"notes": ["With 2% less and more volume (steps of 0.02 in ln V), and the shape and atoms relaxed, in the same magnetic order, the pressure changes by +3.85 and −3.53 GPa, which is a bulk modulus of 185 GPa. Each 1% of volume changes a by 0.34%, b by 0.26% and c by 0.40%, and the angles too.", "The r²SCAN+U gap changes by −59 meV when squeezed and by +58 meV when stretched, so dE/d ln V is 2.92 eV and dE/dP is −15.8 meV per GPa.", "The least direct gap changes by −64 meV when squeezed and by +62 meV when stretched, so its dE/d ln V is 3.13 eV and its dE/dP is −17.0 meV per GPa.", "The integral of the spin density's size, which is 0.26 μB per atom, changes by −0.61% when squeezed and by +0.58% when stretched, so d ln m/d ln V is 0.30."]}, "run_times": {"this_property": ["r²SCAN+U relaxation in a fixed cell, 9 runs (40 atoms, 90 k-points, spin-polarised): from 63 s (1 step) to 4.5 min (7 steps) on 16 vCPUs (AMD EPYC), summing to 26 min.", "r²SCAN+U single point with band energies, 3 runs (40 atoms, 90 k-points, bands at 46 k-points, spin-polarised): 56 s to 1.7 min each on 16 vCPUs (AMD EPYC), summing to 4.0 min.", "Together these used 8.1 vCPU-hours."]}}